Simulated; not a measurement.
{"formula": "C26H26Br2CuN6O2S2", "space_group": "P-1", "property": "band gap", "method": {"name": "HSE06, without phonons or spin–orbit coupling", "program": "dft", "known_error": "In our tests on nine magnetic oxides of copper, HSE06's gap was always wider than the measured one, by 1.4 eV on average."}, "notes": ["The least direct gap is taken within one spin.", "Excitations within a partly filled d shell can absorb light far below this gap.", "Coordinates of k are in the reciprocal axes of the conventional cell.", "The remaining notes are on the crystal's structure and ground state.", "r²SCAN binds monovalent Cu in oxides too weakly against divalent Cu and the metal, by about 0.1 eV for each Cu atom in our test against measurement. So it makes Cu₂O unstable against CuO and Cu, though the real one is stable. r²SCAN binds monovalent Cu in halides too weakly against divalent Cu and the metal, by 0.3 to 0.5 eV for each Cu atom in our tests against measurement. So it makes the real CuCl, CuBr and CuI unstable, and halides with less Cu too stable.", "r²SCAN+rVV10 can choose the wrong magnetic order, or give one to a crystal that really has none."], "caution": "The crystal's structure or ground state is in some doubt; see the notes after the results.", "values": {"band_gap_eV": 2.59, "gap_type": "between opposite spins", "valence_top_at": "zone-boundary point k = (0.5, 0, 0)", "conduction_bottom_at": "zone-boundary point k = (0, 0.5, 0)", "least_direct_gap_eV": 2.61, "least_direct_gap_at": "zone-boundary point k = (0.5, 0, 0)", "sizes_of_the_largest_moments_within_atomic_spheres_μB": {"Cu": 0.75}}, "structure": {"cell": {"a": 7.768, "b": 8.13, "c": 12.315, "alpha": 104.65, "beta": 92.53, "gamma": 117.33}, "sites": [["N", "2i", 0.0428, 0.8207, 0.0669], ["N", "2i", 0.2966, 0.8317, 0.9647], ["N", "2i", 0.3645, 0.8883, 0.7961], ["H", "2i", 0.0727, 0.1313, 0.3835], ["H", "2i", 0.1405, 0.4203, 0.7448], ["H", "2i", 0.1359, 0.4967, 0.2168], ["H", "2i", 0.1571, 0.6171, 0.4114], ["H", "2i", 0.1868, 0.2156, 0.8477], ["H", "2i", 0.1917, 0.9185, 0.3849], ["H", "2i", 0.2411, 0.377, 0.3935], ["H", "2i", 0.2368, 0.6021, 0.6048], ["H", "2i", 0.3128, 0.1987, 0.3477], ["H", "2i", 0.336, 0.6203, 0.0772], ["H", "2i", 0.4019, 0.2052, 0.7464], ["H", "2i", 0.4006, 0.7861, 0.9543], ["H", "2i", 0.4499, 0.8238, 0.8029], ["Cu", "1a", 0, 0, 0], ["C", "2i", 0.0434, 0.3674, 0.8029], ["C", "2i", 0.0709, 0.2528, 0.8596], ["C", "2i", 0.1086, 0.5891, 0.1766], ["C", "2i", 0.1839, 0.7725, 0.0446], ["C", "2i", 0.2093, 0.7454, 0.4849], ["C", "2i", 0.2226, 0.6586, 0.0994], ["C", "2i", 0.2287, 0.916, 0.4698], ["C", "2i", 0.2275, 0.2431, 0.4043], ["C", "2i", 0.2499, 0.8847, 0.8759], ["C", "2i", 0.2536, 0.7359, 0.5927], ["C", "2i", 0.2961, 0.0824, 0.5639], ["C", "2i", 0.3197, 0.9019, 0.6865], ["C", "2i", 0.344, 0.0753, 0.6731], ["O", "2i", 0.1141, 0.925, 0.8674], ["S", "2i", 0.3294, 0.3051, 0.5521], ["Br", "2i", 0.3923, 0.3181, 0.1194]], "relaxed_in": "r²SCAN+rVV10", "starting_structure": "a measured one from the Crystallography Open Database"}, "ground_state": {"method": "r²SCAN+rVV10", "program": "dft", "energy_above_hull_meV_per_atom": 194, "band_gap_eV": 1.07, "magnetic_order": "ferromagnetic", "kind_of_order_is_decided_in_this_method": false}, "notes_on_the_results": {"notes": ["The valence top is in the majority spin, and the conduction bottom in the other.", "The remaining notes are on the crystal's structure and ground state.", "The magnetic order is undecided, since the lowest states are too close to rank with confidence. The spins lie 7.8 Å or more apart and hardly couple, so they would be paramagnetic at all but the lowest temperatures."]}, "run_times": {"this_property": ["HSE06 single point with band energies (65 atoms, 18 k-points, bands at 6 k-points, spin-polarised): 83 s on 32 vCPUs (Intel Xeon)."]}}